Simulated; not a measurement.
{"conductor": "WSi2 (C11b)", "boundary": "Σ13 (510)[001] symmetric tilt boundary", "disorientation_deg": 22.6, "series": ["The resistance of grain boundaries in WSi2 (C11b): symmetric tilt about [001]", "The resistance of the Σ13 (510)[001] symmetric tilt boundary in C11b conductors"], "method": "Landauer transmission at zero bias between two semi-infinite perfect crystals, from plane-wave PAW DFT in our DFT code, in r²SCAN, PBEsol, LAK (the meta-GGA of Lebeda, Aschebrock and Kümmel) and PBEsol+SOC (with spin–orbit coupling), all on one structure. The junction's potential comes from a slab of 330 atoms, with about 25 Å or more of each crystal, k-points that span 57 Å or more, Fermi–Dirac occupations at 300 K and no search for lower electronic states. Each crystal's potential comes from a bulk run of its own. The plane waves fade out smoothly around 330 eV in r²SCAN, 330 eV in PBEsol, 570 eV in LAK and 330 eV in PBEsol+SOC. The conductance per area, G, is averaged over the electrons' energies at 300 K, with the atoms at rest, and is summed over 1,057 inequivalent k-points in r²SCAN, which the program refined. With G₁ and G₂ the perfect crystals' ballistic conductances, the specific resistance is 1/G − (1/G₁ + 1/G₂)/2, a formula that takes the arriving electrons' directions to be randomised. 1 fΩ m² is 10⁻¹⁵ Ω m². In r²SCAN, PBEsol, LAK and PBEsol+SOC we left out the program's second self-consistent run, at 300 K and on refined k-points.", "structure_found_by": "The clean boundary is flat, ordered and at 0 K. 961 trials on interatomic potentials, ranked by the learned potential PET-MAD, proposed its forms, at the crystal's own composition. r²SCAN relaxed the best in a periodic bicrystal, whose boundaries are about 12 Å apart, and this is the lowest that ended soundly, or the simplest that ties with it. It was then set between two perfect crystals at r²SCAN's lattice, which were held at the offset of that bicrystal's grains, and r²SCAN relaxed the 19 Å between them again, in a slab with about 7 Å or more of each.", "tests": "On 15 ordered grain boundaries in 11 conductors, 25 Å of each crystal in the slab changed the resistance by at most 0.5%. Relaxing a region about 10 Å thicker around each of those boundaries changed its resistance by at most 2%. As a second code, SIESTA with TBtrans repeated 200 of our smaller ordered boundaries in PBEsol, on the same structures and by the same formula. Of those, 95 had a guest, and 183 were drawn at random. It gave no result on 2 more. Our DFT code's whole resistance differed from SIESTA's by a median 1.3%, and by at most 20%.", "lab_check": "We found no usable measurement of the resistance of a boundary or fault in such a compound. On elemental metals' clean boundaries this method missed its lab check, as in earlier studies, since real polycrystals resisted up to several times as much.", "doubts": ["Some of these results are doubtful; see the notes after them."], "results": {"r²SCAN": {"specific_resistance_fOhm_m2": 7.58, "conductance_per_fOhm_m2": 0.06537, "perfect_crystal's_ballistic_conductance_per_fOhm_m2": 0.13, "percent_of_channels_reflected": 49.6, "program's_estimate_of_the_k_sum's_error_in_the_conductance_percent": 0.8}, "PBEsol": {"specific_resistance_fOhm_m2": 7.59, "conductance_per_fOhm_m2": 0.06685, "perfect_crystal's_ballistic_conductance_per_fOhm_m2": 0.136, "percent_of_channels_reflected": 50.7, "program's_estimate_of_the_k_sum's_error_in_the_conductance_percent": 0.7}, "LAK": {"specific_resistance_fOhm_m2": 7.48, "conductance_per_fOhm_m2": 0.06506, "perfect_crystal's_ballistic_conductance_per_fOhm_m2": 0.127, "percent_of_channels_reflected": 48.7, "program's_estimate_of_the_k_sum's_error_in_the_conductance_percent": 0.8}, "PBEsol+SOC": {"specific_resistance_fOhm_m2": 8.46, "conductance_per_fOhm_m2": 0.06223, "perfect_crystal's_ballistic_conductance_per_fOhm_m2": 0.131, "percent_of_channels_reflected": 52.7, "program's_estimate_of_the_k_sum's_error_in_the_conductance_percent": 0.7}}, "range_across_methods_as_percent_of_their_mean": 12.6, "resistivity_that_one_such_boundary_across_a_line_every_10_nm_would_add_uOhm_cm": {"r²SCAN": 75.8, "PBEsol": 75.9, "LAK": 74.8, "PBEsol+SOC": 84.6}, "copper_calculated_likewise": {"boundary": "Σ5 (210)[001] symmetric tilt boundary", "specific_resistance_fOhm_m2": {"r²SCAN": 0.142, "PBEsol": 0.14, "LAK": 0.146}, "this_boundary's_over_that": {"r²SCAN": 53, "PBEsol": 54, "LAK": 51}}, "the_boundary": {"about": "In r²SCAN, for the clean boundary in the periodic bicrystal. A bond joins unlike atoms within 3.27 Å. An atom is disturbed if its neighbours lie, as a root mean square, over a tenth of the shortest bond from their places in either grain.", "lattice_constants_A": [3.212, 3.212, 7.804], "energy_J_m2": 1.796, "excess_volume_A3_per_A2": 0.19, "repeat's_area_A2": 63.9, "the_boundary's_plane_is": "a glide plane", "disturbed_atoms_per_nm2": 47.0, "net_bonds_missing_per_nm2": 6.3, "shortest_distances_A": {"bicrystal": {"Si–Si": 2.43, "Si–W": 2.44, "W–W": 3.02}, "bulk": {"Si–Si": 2.58, "Si–W": 2.61, "W–W": 3.21}}}, "its_electrons": {"method": "r²SCAN", "percent_reflected_at_0.15_eV_below_the_Fermi_level_at_it_and_0.15_eV_above": [48, 49, 64], "least_and_most_Bader_charge_e": {"between_the_crystals": {"W": [-0.01, 0.22], "Si": [-0.14, 0.02]}, "in_the_lower_crystal": {"W": 0.08, "Si": -0.04}}}, "structure": {"repeat_in_the_plane_A": [[7.8037, 0.0, 0.0], [-3.9019, 8.188, 0.0]], "lower_crystal": {"fills_the_heights_below_A": 2.615, "vectors_A": [[7.8037, 0.0, 0.0], [3.9019, 8.188, 0.0], [0.0, -3.1492, 0.6298]], "atoms_A": [["W", -2.926, 6.141, 6.079], ["Si", -0.313, 6.141, 6.079], ["Si", 2.264, 6.141, 6.079]]}, "atoms_between_A": [["W", 4.877, 5.509, 2.927], ["Si", -0.316, 5.511, 2.922], ["Si", 2.266, 5.512, 2.922], ["W", 4.876, 2.359, 3.555], ["Si", -0.315, 2.359, 3.558], ["Si", 2.266, 2.36, 3.558], ["W", 0.975, 7.402, 4.194], ["Si", 3.587, 7.401, 4.187], ["Si", -1.636, 7.403, 4.185], ["W", 0.975, 4.253, 4.82], ["Si", 3.586, 4.251, 4.815], ["Si", -1.638, 4.249, 4.817], ["W", 0.977, 1.097, 5.455], ["Si", 3.59, 1.1, 5.458], ["Si", 6.164, 1.098, 5.453], ["Si", -0.315, 6.143, 6.072], ["W", -2.928, 6.144, 6.059], ["Si", 2.262, 6.143, 6.073], ["W", 4.874, 2.992, 6.683], ["Si", -0.318, 2.989, 6.693], ["Si", 2.273, 2.989, 6.699], ["Si", 3.586, 8.015, 7.344], ["Si", -1.628, 8.004, 7.348], ["W", 0.977, 8.022, 7.367], ["Si", 3.584, 4.914, 7.948], ["Si", -1.629, 4.898, 7.957], ["W", 0.968, 4.893, 7.987], ["W", 0.99, 1.689, 8.559], ["Si", 6.165, 1.705, 8.591], ["Si", 3.591, 1.717, 8.635], ["W", -2.916, 6.756, 9.205], ["Si", -0.326, 6.786, 9.282], ["Si", 2.267, 6.797, 9.288], ["Si", -0.341, 3.489, 9.71], ["W", 4.868, 3.631, 9.716], ["Si", 2.31, 3.592, 9.731], ["Si", 2.235, 0.534, 10.544], ["Si", 7.503, 0.61, 10.573], ["W", 4.898, 0.542, 10.587], ["Si", 3.564, 5.439, 11.107], ["Si", -1.645, 5.508, 11.115], ["W", 0.975, 5.481, 11.168], ["Si", 1.542, 3.154, 11.992], ["W", -1.033, 3.234, 12.035], ["Si", 4.265, 3.151, 12.036], ["Si", 2.314, 7.245, 12.279], ["W", -2.984, 7.328, 12.28], ["Si", -0.409, 7.248, 12.323], ["W", 2.926, 1.387, 13.147], ["Si", 0.306, 1.414, 13.199], ["Si", 5.515, 1.345, 13.208], ["W", 2.947, 4.636, 13.728], ["Si", 5.552, 4.704, 13.741], ["Si", 0.284, 4.628, 13.771], ["Si", 0.359, 7.686, 14.584], ["W", 2.917, 7.725, 14.599], ["Si", -2.292, 7.583, 14.604], ["Si", 4.217, 2.703, 15.026], ["Si", 1.625, 2.692, 15.032], ["W", -0.965, 2.662, 15.109], ["Si", 1.64, 5.811, 15.679], ["Si", 4.214, 5.799, 15.723], ["W", -0.961, 5.783, 15.756], ["W", 2.919, 0.799, 16.327], ["Si", 0.322, 0.804, 16.357], ["Si", 5.535, 0.82, 16.366], ["W", 2.928, 3.928, 16.948], ["Si", 0.323, 3.91, 16.967], ["Si", 5.536, 3.921, 16.97], ["Si", 0.322, 7.083, 17.616], ["Si", -2.269, 7.083, 17.621], ["W", 2.923, 7.086, 17.632], ["Si", 4.213, 2.049, 18.241], ["W", -0.977, 2.05, 18.256], ["Si", 1.635, 2.049, 18.242], ["W", -0.974, 5.191, 18.86], ["Si", 4.213, 5.192, 18.862], ["Si", 1.639, 5.194, 18.857], ["W", 2.926, 0.159, 19.494], ["Si", 0.313, 0.155, 19.498], ["Si", 5.537, 0.157, 19.5], ["W", 2.926, 3.308, 20.121], ["Si", 0.315, 3.309, 20.129], ["Si", 5.538, 3.307, 20.128], ["W", 2.925, 6.453, 20.76], ["Si", 0.315, 6.454, 20.757], ["Si", -2.266, 6.453, 20.757], ["W", 6.828, 1.415, 21.388], ["Si", 4.217, 1.418, 21.393], ["Si", 1.635, 1.417, 21.393]], "upper_crystal": {"fills_the_heights_above_A": 21.7, "vectors_A": [[-7.8037, 0.0, 0.0], [-3.9019, -8.188, 0.0], [0.0, 3.1492, 0.6298]], "atoms_A": [["W", 6.828, 2.047, 18.236], ["Si", 4.215, 2.047, 18.236], ["Si", 1.638, 2.047, 18.236]]}}, "notes_on_the_results": {"doubts": ["In r²SCAN, PBEsol, LAK and PBEsol+SOC: a crystal has few channels. ", "In the transmission's longer slab r²SCAN leaves a force of 0.12 eV/Å on a relaxed atom."]}, "run_times": ["r²SCAN relaxation between two leads, in our DFT code (156 atoms): 85 s on 32 vCPUs (AMD EPYC).", "r²SCAN transmission in our DFT code (330 atoms): 5,463 s on 32 vCPUs (AMD EPYC).", "PBEsol transmission in our DFT code (330 atoms): 10,643 s on 32 vCPUs (AMD EPYC 9755).", "LAK transmission in our DFT code, in which at least one calculation stopped for want of memory: 147 s on 32 vCPUs (Intel Xeon).", "LAK transmission in our DFT code (330 atoms): 1,207 s on one H100.", "transmission in our DFT code, with no result as it ran out of memory: 158 s on one H100.", "PBEsol+SOC transmission in our DFT code, in which at least one calculation stopped for want of memory: 1,092 s on 32 vCPUs (Intel Xeon).", "PBEsol+SOC transmission in our DFT code (330 atoms): 2,039 s on one H100."]}